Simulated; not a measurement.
{"series": "Loss of Br from SiBrZ3 as a radical, in the gas", "what_changes": "the ligand Z, which stays", "about": "These values are gathered from the members' own records, and the series may have further members that aren't given here. A pair of members is compared in the methods that have both. The methods disagree on it if two put it in opposite orders, each by more than any stated margin, and it's otherwise too close to tell if one is within that margin. Signs are counted likewise. A percentage is null where the mean size is within the margin. Agreement between methods doesn't show that they're right.", "quantities": [{"quantity": "the reaction's enthalpy at 298 K, in kJ/mol", "methods_and_checks": ["Single points, in Gaussian bases, on PBE0-D3(BJ) structures, with shared vibrational and spin–orbit terms. CCSD(T) is in a triple-zeta basis, with MP2's correction to quadruple zeta. A member may never have been made. The check that follows covers only the members that are marked as within it. On 36 measured main-group bond enthalpies (nearly all to H, halogens or alkyls, and none of them to Ga or In), ωB97M-V is off by a mean of 10 kJ/mol (3.1%), and passes the marks that were set beforehand."], "members": [{"member": "SiH3Br (Z = H)", "note": "It's within the check.", "ωB97M-V": 381.1, "PBE0-D3(BJ)": 376.2, "r²SCAN-D4": 373.8, "ωB97M(2)": 386.4, "CCSD(T)": 381.0}, {"member": "SiMe3Br (Z = Me)", "note": "It's within the check.", "ωB97M-V": 421.2, "PBE0-D3(BJ)": 411.5, "r²SCAN-D4": 410.6, "ωB97M(2)": 425.1, "CCSD(T)": 419.8}, {"member": "SiF3Br (Z = F)", "note": "It's within the check.", "ωB97M-V": 412.1, "PBE0-D3(BJ)": 403.4, "r²SCAN-D4": 404.7, "ωB97M(2)": 414.1, "CCSD(T)": 414.5}, {"member": "SiCl3Br (Z = Cl)", "note": "It's within the check.", "ωB97M-V": 379.0, "PBE0-D3(BJ)": 371.3, "r²SCAN-D4": 368.6, "ωB97M(2)": 385.8, "CCSD(T)": 381.8}, {"member": "SiBr4 (Z = Br)", "note": "It's within the check.", "ωB97M-V": 362.1, "PBE0-D3(BJ)": 355.2, "r²SCAN-D4": 351.8, "ωB97M(2)": 370.0, "CCSD(T)": 366.7}, {"member": "SiBr(NMe2)3 (Z = NMe2, dimethylamido)", "note": "It's within the check.", "ωB97M-V": 426.4, "PBE0-D3(BJ)": 415.0, "r²SCAN-D4": 409.7, "ωB97M(2)": 429.0, "CCSD(T)": 425.6}, {"member": "SiBr(OMe)3 (Z = OMe, methoxo)", "note": "It's within the check.", "ωB97M-V": 430.8, "PBE0-D3(BJ)": 420.6, "r²SCAN-D4": 418.1, "ωB97M(2)": 433.3, "CCSD(T)": 432.0}], "agreement": {"margin": 4.0, "all methods": {"on_each_member's_sign": {"agree": 7, "disagree": 0}, "on_each_pair's_order": {"agree": 19, "disagree": 0, "too_close_to_tell": 2}}, "PBE0-D3(BJ) against ωB97M-V": {"on_each_member's_sign": {"agree": 7, "disagree": 0}, "on_each_pair's_order": {"agree": 19, "disagree": 0, "too_close_to_tell": 2}, "mean_difference": -8.5, "mean_absolute_difference_as_percent_of_the_mean_size": 2.1, "mean_absolute_difference_in_changes_between_members_as_percent_of_their_mean_size": 8.2}, "r²SCAN-D4 against ωB97M-V": {"on_each_member's_sign": {"agree": 7, "disagree": 0}, "on_each_pair's_order": {"agree": 19, "disagree": 0, "too_close_to_tell": 2}, "mean_difference": -10.8, "mean_absolute_difference_as_percent_of_the_mean_size": 2.7, "mean_absolute_difference_in_changes_between_members_as_percent_of_their_mean_size": 11.5}, "ωB97M(2) against ωB97M-V": {"on_each_member's_sign": {"agree": 7, "disagree": 0}, "on_each_pair's_order": {"agree": 19, "disagree": 0, "too_close_to_tell": 2}, "mean_difference": 4.43, "mean_absolute_difference_as_percent_of_the_mean_size": 1.1, "mean_absolute_difference_in_changes_between_members_as_percent_of_their_mean_size": 8.5}, "CCSD(T) against ωB97M-V": {"on_each_member's_sign": {"agree": 7, "disagree": 0}, "on_each_pair's_order": {"agree": 20, "disagree": 0, "too_close_to_tell": 1}, "mean_difference": 1.24, "mean_absolute_difference_as_percent_of_the_mean_size": 0.5, "mean_absolute_difference_in_changes_between_members_as_percent_of_their_mean_size": 8.1}}}, {"quantity": "the length of the bond that breaks, in Å", "methods_and_checks": ["Relaxed in PBE0-D3(BJ), in the DFT code. On 33 measured gas-phase bond lengths, PBE0-D3(BJ) is off by a mean of 0.009 Å (0.5%), and passes the marks that were set beforehand."], "members": [{"member": "SiH3Br (Z = H)", "PBE0-D3(BJ)": 2.217}, {"member": "SiMe3Br (Z = Me)", "PBE0-D3(BJ)": 2.248}, {"member": "SiF3Br (Z = F)", "PBE0-D3(BJ)": 2.159}, {"member": "SiCl3Br (Z = Cl)", "PBE0-D3(BJ)": 2.184}, {"member": "SiBr4 (Z = Br)", "PBE0-D3(BJ)": 2.192}, {"member": "SiBr(NMe2)3 (Z = NMe2, dimethylamido)", "PBE0-D3(BJ)": 2.273}, {"member": "SiBr(OMe)3 (Z = OMe, methoxo)", "PBE0-D3(BJ)": 2.23}]}]}